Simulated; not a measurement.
{"formula": "C3H5N5O3Zn", "space_group": "Cc", "property": "refractive index and optical absorption", "method": {"name": "r²SCAN+rVV10 by independent particles, moved to HSE06's gap, without excitons, local fields, phonons or spin–orbit coupling", "program": "dft", "known_error": "In our tests on 54 crystals with direct gaps over 1.2 eV, it missed the refractive index measured below the gap by 3% on average, while Abbe numbers were about a quarter too high, and absorption near the edge was often only half the measured."}, "notes": ["Local fields, which are strong in a molecule or a molecular ion, would lower the index most along its bonds, and can halve the birefringence, though they hardly changed a carbonate's.", "The onsets share the error of HSE06's gap. In our tests on 19 crystals other than halides to which it gave over 6 eV, HSE06 missed the measured gap, mostly an edge of absorption, by 0.65 eV on average, and was usually too narrow.", "Coordinates of k are in the reciprocal axes of the conventional cell.", "The remaining notes are on the crystal's structure and ground state.", "The gap in r²SCAN+rVV10 is typically 20 to 30% too narrow, by our tests."], "values": {"refractive_index_at_long_wavelengths": 1.69, "electronic_permittivity": 2.86, "refractive_index_at_589_nm": 1.71, "refractive_index_at_589_nm_by_polarisation": {"along c": 1.56, "along b": 1.77, "perpendicular to the bc plane": 1.81}, "birefringence_at_long_wavelengths": 0.238, "birefringence_at_589_nm": 0.254, "abbe_number": 44, "onset_of_direct_absorption_at_1_per_μm_eV": 6.36, "onset_above_band_gap_eV": 0.13, "onset_of_direct_absorption_at_10_per_μm_eV": 6.55, "direct_absorption_at_589_nm_per_μm": 0, "efficiency_of_an_ideal_solar_cell_0.5_μm_thick_by_direct_absorption_percent": 0.0}, "structure": {"cell": {"a": 9.452, "b": 9.374, "c": 7.844, "beta": 113.2}, "sites": [["Zn", "4a", 0.0001, 0.0876, -0.0004], ["C", "4a", 0.0308, 0.3573, 0.8279], ["C", "4a", 0.2758, 0.2197, 0.2597], ["C", "4a", 0.3125, 0.0143, 0.6742], ["O", "4a", 0.1713, 0.3396, 0.89], ["O", "4a", 0.1874, 0.3143, 0.2716], ["O", "4a", 0.2642, 0.1327, 0.6071], ["N", "4a", 0.2169, 0.0934, 0.175], ["N", "4a", 0.3651, 0.4183, 0.6506], ["N", "4a", 0.4309, 0.2451, 0.3338], ["N", "4a", 0.4461, 0.4035, 0.8494], ["N", "4a", 0.4678, 0.0137, 0.2503], ["H", "4a", 0.0417, 0.4348, 0.2476], ["H", "4a", 0.0444, 0.1535, 0.3749], ["H", "4a", 0.2961, 0.3303, 0.6046], ["H", "4a", 0.2962, 0.4936, 0.125], ["H", "4a", 0.3753, 0.347, 0.8951]], "relaxed_in": "r²SCAN+rVV10", "starting_structure": "a measured one from the Crystallography Open Database"}, "ground_state": {"method": "r²SCAN+rVV10", "program": "dft", "energy_above_hull_meV_per_atom": 60, "magnetic_order": "none"}, "notes_on_the_results": {"notes": ["Every transition is moved up by 1.24 eV, which makes the least direct gap 6.29 eV, as in HSE06. The band gap in HSE06 is 6.24 eV, and without phonons nothing is absorbed between the two.", "The transition across r²SCAN+rVV10's least direct gap, at the zone-boundary point k = (0, 1, 0), is weak: its Kane energy 2|p|²/m is 0.19 eV, as a mean over polarisations. That is summed over the 2 transitions within about 0.03 eV of the lowest. The first transition at that point whose mean Kane energy is 1 eV or more lies 0.23 eV higher.", "Some polarisation reaches 1 per μm at 6.32 eV, and at 6.53 eV all of them do, a spread of 0.21 eV. The first polarisation lies along b and the last along c, 90° apart.", "Up to 13 eV, the mean ε₂, smoothed, has peaks of 5.4 at 7.4 eV and 1.5 at 10.5 eV."]}, "run_times": {"this_property": ["HSE06 single point with band energies (34 atoms, 18 k-points, bands at 5 k-points): 30 s on 16 vCPUs (AMD EPYC).", "r²SCAN+rVV10 single point with independent-particle optics, 2 runs (34 atoms, 60 k-points): 22 s (1 k-point for the optics, 55 empty bands) and 3.1 min (80 empty bands) on 16 vCPUs (AMD EPYC).", "Together these used 64 vCPU-minutes."]}}